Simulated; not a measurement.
{"formula": "Ba2BiRuO6", "space_group": "P6_3/mmc", "property": "band gap", "method": {"name": "HSE06, without phonons or spin–orbit coupling", "program": "dft", "known_error": "In our one test on a magnet of a 4d or 5d metal HSE06's gap was about 2 eV wider than the measured one, and in 44 magnetic insulators of 3d metals it missed by 0.7 eV on average."}, "notes": ["Whether the gap is direct is judged in the zone of the magnetic cell, which is twice as large as the crystal's primitive cell and folds its bands.", "Spin–orbit coupling, which is left out, may change this gap.", "The remaining notes are on the crystal's structure and ground state.", "A real form can lie above another if it is made at high pressure or temperature. DFT can also misrank two forms, as r²SCAN puts rutile above anatase, and hcp Co above bcc.", "The magnetic orders were compared without spin–orbit coupling, which is strong on Ru, and can change which is lowest.", "r²SCAN can choose the wrong magnetic order, or give one to a crystal that really has none."], "caution": "Some of these results are doubtful; see the notes after them.", "structure": {"cell": {"a": 6.074, "c": 20.141}, "sites": [["Ba", "2a", 0, 0, 0], ["Ba", "2c", "1/3", "2/3", 0.25], ["Ba", "4f", "1/3", "2/3", 0.643], ["Bi", "4f", "1/3", "2/3", 0.0613], ["Ru", "4e", 0, 0, 0.1859], ["O", "6g", 0.5, 0, 0], ["O", "6h", 0.8468, 0.6936, 0.25], ["O", "12k", 0.1506, 0.3012, 0.1354]], "relaxed_in": "r²SCAN", "starting_structure": "a calculated one from the Materials Project"}, "values": {"band_gap_eV": 0.87, "gap_type": "direct", "least_direct_gap_eV": 0.87, "band_gap_with_spin_orbit_eV": null}, "ground_state": {"method": "r²SCAN", "program": "dft", "energy_above_hull_meV_per_atom": 26, "band_gap_eV": 0.25, "band_gap_with_spin_orbit_eV": 0.25, "magnetic_order": "antiferromagnetic"}, "notes_on_the_results": {"notes": ["HSE06 can hold up moments and open a false gap in a compound of a 4d or 5d metal that is really a metal, as many ruthenates and molybdates are.", "HSE06 with spin–orbit coupling isn't set up here for magnets. The change that the coupling makes in r²SCAN would leave a gap of 0.87 eV, but what it does to this partly filled shell there needn't hold in HSE06.", "The remaining notes are on the crystal's structure and ground state.", "The crystal lies 26 meV per atom above another structure of this formula, one from our own calculations in space group R-3.", "The ground state's band edges weren't searched for again with spin–orbit coupling, so its gap with that may be too wide."]}, "run_times": {"this_property": ["HSE06 single point with band energies, 3 runs (80 atoms, 4 k-points, spin-polarised): from 2.0 min (bands at 1 k-point) to 5.5 min (bands at 5 k-points) on 32 vCPUs (Intel Xeon), summing to 9.8 min.", "PBEsol+U single point, 6 runs (80 atoms, 4 k-points, spin-polarised): 22 s to 1.9 min each on 4 vCPUs, summing to 5.6 min.", "PBEsol+U search for the lowest filling of the orbitals (80 atoms, 4 k-points, spin-polarised, light settings): 3.0 min on 4 vCPUs (Intel Xeon 6975P-C).", "Together these used 5.8 vCPU-hours."]}}